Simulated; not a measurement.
{"formula": "Sr2Ti2O5", "space_group": "Pbam", "property": "magnetic ground state among collinear orders", "method": {"name": "r²SCAN+U (U = 1.4 eV on Ti)", "program": "dft", "known_error": "On oxides and halides with a U in our tests, it told rightly whether a magnet has a net moment or is an antiferromagnet in 158 of 184, missed measured ordered moments by 0.3 μB on average, and gave an order to 10 of 11 that really have none. Its competing phases and elements may have used any of our builds. Put on one zero, their energies agreed within 0.13 meV per atom in nine of ten, but about one magnetic run in fifty ended in another state."}, "notes": ["The moments are spins alone, and a site's is that within a sphere whose radius is about 0.4 of its atom's shortest bond.", "A U can give moments to a compound with one d electron that really has none, as it does the metal SrVO₃, and VO₂, whose ions really pair."], "caution": "Some of these results are doubtful; see the notes after them.", "values": {"magnetic_order": "antiferromagnetic", "kind_of_order_is_decided_in_this_method": true, "net_moment_μB_per_formula_unit": 0.0, "site_moments_μB": {"Ti": [0.46, -0.46]}, "list_of_orders": [{"order": "the ground state's order (spins opposed in none of the Ti–Ti pairs at 3.77 Å, all at 3.87 Å, none at 3.95 Å and none at 4.01 Å)", "energy_meV_per_magnetic_atom": -8.3}, {"order": "parallel spins", "energy_meV_per_magnetic_atom": 0}, {"order": "spins opposed in none of the Ti–Ti pairs at 3.77 Å, all at 3.87 Å, all at 3.95 Å and none at 4.01 Å", "energy_meV_per_magnetic_atom": 36}, {"order": "spins opposed in none of the Ti–Ti pairs at 3.77 Å, none at 3.87 Å, all at 3.95 Å and none at 4.01 Å", "energy_meV_per_magnetic_atom": 45}, {"order": "spins opposed in all of the Ti–Ti pairs at 3.77 Å, all at 3.87 Å, all at 3.95 Å and all at 4.01 Å (0.3 μB on Ti)", "energy_meV_per_magnetic_atom": 134}]}, "structure": {"cell": {"a": 5.559, "b": 11.06, "c": 3.873}, "sites": [["Sr", "4g", 0.2227, 0.1302, 0], ["Ti", "4h", 0.2352, 0.377, 0.5], ["O", "2b", 0, 0, 0.5], ["O", "4g", 0.202, 0.3939, 0], ["O", "4h", 0.0411, 0.742, 0.5]], "relaxed_in": "r²SCAN+U (U = 1.4 eV on Ti)", "starting_structure": "a calculated one from the Open Quantum Materials Database"}, "ground_state": {"method": "r²SCAN+U", "program": "dft", "energy_above_hull_meV_per_atom": 71}, "notes_on_the_results": {"notes": ["By their coarse meshes of k-points, the list's energies can be several meV off.", "Another structure of this formula, one from the Materials Project in space group Cm, lies 8 meV per atom below the crystal.", "The lowest calculated mixture of competing phases rests on the fitted energy of Ti, with which that metal's compounds are usually off by 0.1 eV for each of its atoms, and seldom by over 0.3. Alloys and other metal-rich compounds of Ti are left out in r²SCAN+U, and one of them might lower the mixture.", "Spins are parallel out to 3.77 Å, and opposed in all of the Ti–Ti pairs at 3.87 Å and in none at 3.95 Å. The spins form alternating (001) layers, 3.9 Å apart. The pairs that O bridges at over 140° are Ti–O–Ti at 3.87 Å (165°), all opposed; and Ti–O–Ti at 3.95 Å (170°) and 4.01 Å (180°), all parallel.", "This is the lowest state found from 14 collinear starts. The list's distances and energies, per Ti, are from rougher runs with fewer k-points, on the structure relaxed from parallel spins. With the full k-points, and relaxed only where that promised a gain, this state lies 6.7 meV per Ti below parallel spins. Relaxing this order promised next to no gain, so its structure is the one to which the parallel start relaxed. The list leaves out further states, from +75 up.", "The electrons with a U may settle in several states, and this is the lowest that a search found in this cell.", "The crystal comes out as a metal with its U, which suits insulators: a U favours moments, and an order of charges or orbitals that would open a gap can be missed."]}}